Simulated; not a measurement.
{"formula": "Rb2SnSe2S", "space_group": "P-1", "property": "electric field gradients and quadrupole couplings", "method": {"name": "r²SCAN+rVV10", "program": "dft", "known_error": "In our tests on 74 crystals, 83 quadrupole couplings of various elements lay typically 10% from the measured ones, and within 25% four times in five, though small ones can be far off."}, "notes": ["The gradients are for atoms at rest. Vzz is the tensor's principal value of largest size. A coupling is the size of eQVzz/h, for the isotope's tabulated quadrupole moment Q (Stone, IAEA, INDC(NDS)-0833, 2021). A site's number counts its element's sites in the structure's order.", "Spin–orbit coupling is left out, which can move the gradients at and beside Sn. In our tests it moved some heavy elements' by next to nothing, and Bi's in Bi₂Se₃ by over half.", "The remaining notes are on the crystal's structure and ground state.", "The gap in r²SCAN+rVV10 is typically 20 to 30% too narrow, by our tests."], "caution": "Some of these results are doubtful; see the notes after them.", "values": {"sites": {"Rb1": {"Vzz_1e21_V_per_m2": 2.22, "asymmetry": 0.52, "Vzz_axis": "at 44° to its shortest bond (to Se)", "isotope": "87Rb", "quadrupole_coupling_size_MHz": 7.18, "highest_NQR_line_MHz": 3.74}, "Rb2": {"Vzz_1e21_V_per_m2": 2.58, "asymmetry": 0.94, "Vzz_axis": "at 50° to its shortest bond (to Se)", "isotope": "87Rb", "quadrupole_coupling_size_MHz": 8.34, "highest_NQR_line_MHz": 4.75}, "Sn": {"Vzz_1e21_V_per_m2": -12.5, "asymmetry": 0.96}, "Se1": {"Vzz_1e21_V_per_m2": 37.8, "asymmetry": 0.11}, "Se2": {"Vzz_1e21_V_per_m2": 38.7, "asymmetry": 0.07}, "S": {"Vzz_1e21_V_per_m2": -13.0, "asymmetry": 0.47, "isotope": "33S", "quadrupole_coupling_size_MHz": 21.7, "highest_NQR_line_MHz": 11.3}}}, "structure": {"cell": {"a": 7.065, "b": 7.827, "c": 8.713, "alpha": 75.09, "beta": 71.4, "gamma": 66.92}, "sites": [["Rb", "2i", 0.0868, 0.1949, 0.1399], ["Rb", "2i", 0.3504, 0.5482, 0.3147], ["Sn", "2i", 0.3638, 0.0584, 0.6894], ["Se", "2i", 0.1541, 0.3882, 0.7249], ["Se", "2i", 0.3814, 0.8086, 0.9295], ["S", "2i", 0.278, 0.9523, 0.4815]], "relaxed_in": "r²SCAN+rVV10", "starting_structure": "a calculated one from the Open Quantum Materials Database"}, "ground_state": {"method": "r²SCAN+rVV10", "program": "dft", "energy_above_hull_meV_per_atom": 0, "magnetic_order": "none"}, "notes_on_the_results": {"notes": ["Where the asymmetry is near 1, Vzz's sign and axis say little."]}, "run_times": {"this_property": ["r²SCAN+rVV10 single point with electric field gradients (12 atoms, 120 k-points): 20 s on 16 vCPUs (Intel Xeon)."]}}